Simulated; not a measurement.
{"film": "amorphous In–Ga oxide (In:Ga = 1:2)", "defect": "an oxygen vacancy", "method": "Plane-wave PAW DFT in VASP 6.6.1, with the potentials In_d, Ga_d_GW, Zn, O and H, at 450 eV, in a periodic amorphous cell of about 72 metal atoms, made self-consistent at the one k-point (¼, ¼, ¼). Each run begins with a rough one in PBEsol, which in a charged cell gives a BRMIX warning, as it starts from neutral atoms. Every run is a single point at a structure that r²SCAN relaxed in our DFT code, in a cell that a learned potential had quenched. A defect's structure is a minimum from a search about one site. It needn't be the lowest there, nor its charge the stable one. The cell has one defect for about 100 O, and a uniform background cancels any charge. Its O are matched to the perfect film's by the least movement, which also names any vacant site, and a distance from the defect is from the nearest of that site and its H. r²SCAN and LAK are meta-GGAs, and HSE06 is a screened hybrid. A quadrupole coupling, as NMR sees it, is C_Q = eQV_zz/h, where V_zz is the largest principal value in size of the electric field gradient at the nucleus, with the atoms at rest and no spin. η is that tensor's asymmetry, from 0 to 1, and near 1 the sign of C_Q means little. Q is 2.85783 for ²H, −25.58 for ¹⁷O, 772 for ¹¹⁵In, 107 for ⁷¹Ga and 122 for ⁶⁷Zn, in mb (Pyykkö, Mol. Phys. 116, 1328, 2018), the last good to 8%. The cores are frozen, so their polarisation is left out. The atoms described are any H, any hydroxyl's O, the nearest metal to any H on metal and, where electrons are trapped, the nearby metal or pair of metals whose spheres gain most s electrons in r²SCAN. Beside an H, those must also match the metals that hold the electrons in our DFT code. If that leaves no O or no metal, the most changed one is added, which is that within 4 Å whose 1s level the defect moves most, up or down. In, Ga and Zn count as bonded to O within 2.65, 2.35 and 2.5 Å, and to H within 2.45, 2.2 and 2.25, and H to O within 1.3.", "film's_making": "The film is modelled by 8 cubic, periodic and stoichiometric cells of 180 atoms, with no surface and no hydrogen of their own. A learned potential cooled each from a melt, at 10 K/ps from 1,900 to 700 K, at no pressure. r²SCAN relaxed the cells to zero pressure, though a cube keeps a shear stress of about 1 GPa, and aged them: it put a vacancy (neutral, and +2) or a proton at each O, or a hydride beside each metal atom, relaxed, undid that and relaxed again, and kept any form that was over 0.04 eV lower with no O–O or metal–metal bond. A wider search can still find lower ones. A sputtered or ALD film isn't made so, and its structure may differ.", "known_errors": "Against PySCF's r²SCAN with all electrons in 11 small molecules, the gradients at In, Ga and Zn were on average 10 to 12% too small with the usual potentials, and 2 to 4% with semicore ones, which free the next s and p shells. With either they were about 4% too small at O, and 3% too large at H. In four cells of amorphous InGaZnO₄, semicore potentials raised In's by 10%, Ga's by 9% and Zn's by 4%. No value here is corrected for that. In five defects' cells with the usual potentials, a cutoff of 600 eV or four k-points moved an element's in r²SCAN by under 1% on average. No larger cell was tried, and no second code has repeated a film.", "lab_check": "Against seven measured couplings of Zn, Ga and O in crystalline oxides and hydroxides, r²SCAN's median miss was 20%, which misses our bar of 15%, LAK's 20% and HSE06's 18%. r²SCAN's were 20 to 26% too small at three Ga, 43% at the one Zn, and up to 17% too large at three O. With semicore potentials, which we tried afterwards, its median miss was 18%. We found none at In or H, or in a film.", "series": "Quadrupole couplings: oxygen vacancies in amorphous In–Ga oxide (In:Ga = 1:2)", "cell": {"name": "cell 6, site 92", "atoms_with_no_defect": "In24 Ga48 O108", "side_Å": 13.07, "film's_density_g/cm³": 5.82}, "charge": "0", "metals_about_the_vacant_site_in_the_perfect_film": "Ga2", "atoms_within_4_Å_of_the_defect_or_described_below,_by_their_numbers_in_this_cell,_xyz_in_Å": "the vacant site: 0.00 0.00 0.00; Ga 36: -1.17 0.56 0.89; Ga 32: 0.69 1.47 -0.47; O 121: 2.13 0.43 -0.89; Ga 25: 2.01 -1.54 -0.73; O 143: 2.12 -1.27 1.14; O 146: -2.58 0.99 -0.21; O 116: 0.63 -1.73 -2.11; O 176: 0.17 1.63 -2.38; O 118: -1.86 -0.71 2.10; O 125: -1.64 -0.41 -2.70; O 165: -0.95 1.64 2.56; O 115: 1.95 1.54 2.00; In 19: -1.40 -2.44 -1.81; O 174: -0.51 -3.13 1.32; O 175: -2.78 -2.03 -0.40; O 88: 1.25 3.29 -0.25; In 17: -2.09 1.73 -2.26; In 18: 0.95 -2.27 2.55; In 12: 0.39 -0.18 -3.55; Ga 71: 3.11 0.12 1.88; Ga 33: 0.70 1.30 3.35; O 94: 0.81 -0.53 3.72", "nuclei": [{"nucleus": "¹⁷O of atom 143", "is": "the most changed O within 4 Å", "neighbours_(and_how_many_O_each_metal_has)": "Ga at 1.86 Å (4 O), Ga at 1.89 Å (5 O), In at 2.10 Å (5 O)", "from_the_defect_Å": 2.72, "in_the_perfect_film": "Ga at 1.85 Å (4 O), Ga at 1.90 Å (5 O), In at 2.13 Å (6 O)", "moved_from_there_Å": 0.23, "in_the_perfect_film_in_r²SCAN": {"C_Q_MHz": 4.83, "η": 0.59}, "C_Q_MHz": {"r²SCAN": 5.45, "LAK": 5.12, "HSE06": 5.64}, "η": {"r²SCAN": 0.54, "LAK": 0.58, "HSE06": 0.52}}, {"nucleus": "⁷¹Ga of atom 32", "is": "a metal with a share of the trapped electrons", "neighbours": "O at 1.83, 1.92 and 1.98 Å; nearest metal Ga at 2.47 Å", "from_the_defect_Å": 1.69, "in_the_perfect_film": "O at 1.81, 1.83, 1.86 and 1.92 Å; nearest metal Ga at 3.06 Å", "moved_from_there_Å": 0.25, "s_electrons_gained_in_r²SCAN": 0.09, "in_the_perfect_film_in_r²SCAN": {"C_Q_MHz": 19.9, "η": 0.83}, "C_Q_MHz": {"r²SCAN": 25.9, "LAK": 26.8, "HSE06": 26.7}, "η": {"r²SCAN": 0.89, "LAK": 0.92, "HSE06": 0.9}}, {"nucleus": "⁷¹Ga of atom 36", "is": "a metal with a share of the trapped electrons", "neighbours": "O at 1.84, 1.89 and 2.00 Å; nearest metal Ga at 2.47 Å", "from_the_defect_Å": 1.57, "in_the_perfect_film": "O at 1.79, 1.81, 1.82 and 1.93 Å; nearest metal Ga at 2.98 Å", "moved_from_there_Å": 0.38, "s_electrons_gained_in_r²SCAN": 0.08, "in_the_perfect_film_in_r²SCAN": {"C_Q_MHz": 24.6, "η": 0.47}, "C_Q_MHz": {"r²SCAN": 31.4, "LAK": 32.2, "HSE06": 32.6}, "η": {"r²SCAN": 0.54, "LAK": 0.59, "HSE06": 0.56}}], "other_atoms_within_4_Å": {"columns": "the atom (and its neighbours), its distance from the defect in Å, C_Q in MHz in the perfect film in r²SCAN, the same here in r²SCAN, LAK and HSE06, and η here in r²SCAN", "rows": ["O 121 (Ga3) 2.35 3.13 4.21 3.97 4.35 0.57", "Ga 25 (5 O) 2.63 19.0 17.1 17.1 17.7 0.36", "O 146 (In2Ga) 2.77 5.56 5.14 4.80 5.37 0.47", "O 116 (In3Ga) 2.80 3.52 3.30 3.15 3.39 0.33", "O 176 (In2Ga2) 2.89 -2.95 -3.01 -2.90 -2.99 0.78", "O 118 (InGa2) 2.89 5.19 5.11 4.78 5.35 0.47", "O 125 (In3Ga) 3.18 1.34 1.41 1.29 1.55 0.72", "O 165 (Ga4, was Ga3) 3.19 5.57 -3.99 -3.86 -4.10 0.73", "O 115 (InGa2) 3.19 5.19 5.08 4.83 5.25 0.31", "In 19 (5 O) 3.35 344 253 250 266 0.64", "O 174 (In3) 3.43 4.50 4.72 4.33 5.03 0.22", "O 175 (In2Ga) 3.47 5.49 5.79 5.43 6.00 0.41", "O 88 (InGa3) 3.52 -3.40 2.73 2.61 2.78 0.62", "In 17 (7 O) 3.53 -69 -89 -89 -92 0.31", "In 18 (5 O, was 6 O) 3.54 175 287 284 300 0.22", "In 12 (5 O) 3.58 -228 -196 -195 -210 0.70", "Ga 71 (4 O) 3.63 21.2 20.6 20.6 21.1 0.43", "Ga 33 (4 O) 3.66 -12.2 -13.4 13.4 -14.0 0.99", "O 94 (In2Ga) 3.84 5.46 5.31 4.92 5.55 0.03"]}, "run_times": ["r²SCAN ground state, with core levels and field gradients, in VASP, 2 runs (179 to 180 atoms): 735 to 742 s each on 16 vCPUs (Intel Xeon).", "LAK ground state, with core levels and field gradients, in VASP (179 atoms): 928 s on 16 vCPUs (AMD EPYC).", "HSE06 ground state, with core levels and field gradients, in VASP (179 atoms): 2,906 s on 16 vCPUs (Intel Xeon)."]}